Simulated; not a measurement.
{"formula": "CoScO3", "space_group": "Pnma", "property": "electric field gradients and quadrupole couplings", "method": {"name": "r²SCAN+U (U = 2.3 eV on Co)", "program": "dft", "known_error": "In our tests on 74 crystals, none a known magnet or with a U, 83 quadrupole couplings lay typically 10% from the measured ones, but small ones can be far off, and in four salts with nearly degenerate d orbitals Fe's Mössbauer splittings were mostly 1.6 to 3 times too large."}, "notes": ["The gradients are for atoms at rest. Vzz is the tensor's principal value of largest size. A coupling is the size of eQVzz/h, for the isotope's tabulated quadrupole moment Q (Stone, IAEA, INDC(NDS)-0833, 2021). A site's number counts its element's sites in the structure's order.", "The remaining notes are on the crystal's structure and ground state.", "In a compound of low-spin Fe, Co or Ni without moments, the gap in r²SCAN+U can be too wide as well as too narrow."], "caution": "Some of these results are doubtful; see the notes after them.", "values": {"sites": {"Co": {"Vzz_1e21_V_per_m2": -1.25, "asymmetry": 0.89, "isotope": "59Co", "quadrupole_coupling_size_MHz": 12.6, "highest_NQR_line_MHz": 2.48}, "Sc": {"Vzz_1e21_V_per_m2": -4.36, "asymmetry": 0.6, "Vzz_axis": "towards a neighbouring O", "isotope": "45Sc", "quadrupole_coupling_size_MHz": 23.2, "highest_NQR_line_MHz": 4.78}, "O1": {"Vzz_1e21_V_per_m2": 8.26, "asymmetry": 0.47, "isotope": "17O", "quadrupole_coupling_size_MHz": 5.11, "highest_NQR_line_MHz": 1.48}, "O2": {"Vzz_1e21_V_per_m2": 8.87, "asymmetry": 0.21, "isotope": "17O", "quadrupole_coupling_size_MHz": 5.49, "highest_NQR_line_MHz": 1.63}}}, "structure": {"cell": {"a": 5.27, "b": 7.155, "c": 4.912}, "sites": [["Co", "4a", 0, 0, 0], ["Sc", "4c", 0.0795, 0.25, 0.4725], ["O", "4c", 0.451, 0.25, 0.6292], ["O", "8d", 0.1924, 0.5641, 0.6846]], "relaxed_in": "r²SCAN+U (U = 2.3 eV on Co)", "starting_structure": "a calculated one from the Materials Project"}, "ground_state": {"method": "r²SCAN+U", "program": "dft", "energy_above_hull_meV_per_atom": 46, "magnetic_order": "none"}, "notes_on_the_results": {"notes": ["Where the asymmetry is near 1, Vzz's sign and axis say little."]}, "run_times": {"this_property": ["r²SCAN+U single point with electric field gradients (20 atoms, 200 k-points): 28 s on 4 vCPUs (Intel Xeon)."]}}